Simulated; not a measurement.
{"formula": "BaV3O8", "space_group": "P2_1/m", "property": "band gap", "method": {"name": "HSE06, without phonons or spin–orbit coupling", "program": "dft", "known_error": "In our tests on seven magnetic oxides of Ti or V, HSE06's gap was 0.9 to 2.2 eV wider than the measured one."}, "notes": ["Whether the gap is direct is judged in the zone of the magnetic cell, which is twice as large as the crystal's primitive cell and folds its bands.", "Excitations within a partly filled d shell can absorb light far below this gap.", "The remaining notes are on the crystal's structure and ground state.", "r²SCAN+U can choose the wrong magnetic order, or give one to a crystal that really has none.", "A U can give moments to a compound with one d electron that really has none, as it does the metal SrVO₃, and VO₂, whose ions really pair."], "structure": {"cell": {"a": 7.436, "b": 5.542, "c": 8.218, "beta": 107.2}, "sites": [["Ba", "2e", 0.2142, 0.25, 0.4021], ["V", "2e", 0.0715, 0.25, 0.8644], ["V", "2e", 0.5844, 0.25, 0.8175], ["V", "2e", 0.7055, 0.25, 0.2808], ["O", "2e", 0.1687, 0.25, 0.0697], ["O", "2e", 0.5668, 0.25, 0.0115], ["O", "2e", 0.819, 0.25, 0.813], ["O", "2e", 0.8271, 0.25, 0.4834], ["O", "4f", 0.1335, 0.5022, 0.7742], ["O", "4f", 0.4765, 0.003, 0.6995]], "relaxed_in": "r²SCAN+U (U = 1 eV on V)", "starting_structure": "a calculated one from the Materials Project"}, "values": {"band_gap_eV": 3.05, "gap_type": "indirect, but nearly direct", "least_direct_gap_eV": 3.07, "sizes_of_the_largest_moments_within_atomic_spheres_μB": {"V": 0.7}}, "ground_state": {"method": "r²SCAN+U", "program": "dft", "energy_above_hull_meV_per_atom": 0, "band_gap_eV": 1.73, "magnetic_order": "antiferromagnetic"}, "run_times": {"this_property": ["HSE06 single point with band energies (48 atoms, 12 k-points, bands at 6 k-points, spin-polarised): 14 min on 32 vCPUs (AMD EPYC)."]}}